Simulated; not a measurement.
{"formula": "C7H12N2O6", "space_group": "P2_1", "property": "relaxed structure and formation energy", "method": {"name": "r²SCAN+rVV10", "program": "dft", "known_error": "On molecular and organic crystals with hydrogen in our tests, none with a Hubbard U, it put 14 formation energies 0.1 eV per atom below their measured enthalpies, and made volumes 5% too small, on average. Its competing phases and elements may have used any of our builds. Put on one zero, their energies agreed within 0.13 meV per atom in nine of ten, but about one magnetic run in fifty ended in another state."}, "notes": ["The hull is built from a list of measured and predicted phases of these elements, in the same method. Most of those were relaxed by a learned potential and then loosely by DFT, which in a few left the potential's cell as it was.", "The formation energy leaves out zero-point energy, which matters with so much hydrogen, and in our tests those of compounds rich in N–H bonds lay 0.06 to 0.19 eV per atom below their measured enthalpies.", "The cohesive energy is relative to free atoms, and not to free molecules.", "An organic compound can lie far above the hull and still keep, since its bonds change only over high barriers.", "The groups are judged by their atoms' distances, and leave out bonds to metals.", "A label such as C1 counts that element's sites, in the structure's order.", "The formation energy is relative to graphite, H₂ molecules, O₂ molecules and N₂ molecules.", "Our list of phases has no other structure of this formula, so none was compared.", "In a crystal of molecules, the gap in r²SCAN+rVV10 was typically 35 to 45% narrower than by G₀W₀ in our tests."], "values": {"formation_energy_eV_per_atom": -0.562, "energy_above_hull_meV_per_atom": 184, "cohesive_energy_eV_per_atom": 4.59, "band_gap_eV": 2.81, "gap_is_direct": true, "least_direct_gap_eV": 2.81, "density_g_per_cm3": 1.55, "volume_Å3_per_atom": 8.73, "magnetic_order": "none", "covalent_groups_of_non_metals_per_formula_unit": {"C3H9N2O": 1, "C4HO4": 1, "H2O": 1}, "dimensions_of_bonding": 0, "is_polar": true, "nearest_neighbours_Å": {"H–O": 0.98, "H–N": 1.02, "C–H": 1.09, "C–O": 1.24}, "neighbours": {"C1": "1 O at 1.24 Å, 1 N at 1.33 Å (O–C–N 125°) and 1 C at 1.52 Å", "C2, C3, C5 and C6": "1 O at 1.24 to 1.29 Å and 2 C at 1.44 to 1.49 Å", "C4": "1 H at 1.09 Å, 1 N at 1.49 Å and 2 C at 1.52 Å", "C7": "3 H at 1.09 Å and 1 C at 1.52 Å", "H1, H2, H3 and H5": "1 N at 1.02 to 1.04 Å, facing 1 O at 1.75 to 1.98 Å (N–H···O 157 to 160°)", "H4, H9, H10 and H12": "1 C at 1.09 Å", "H6": "1 N at 1.05 Å, facing 1 O at 1.74 Å (N–H···O 172°)", "H7": "1 O at 1.04 Å, facing 1 O at 1.49 Å (O–H···O 178°)", "H8 and H11": "1 O at 0.98 to 0.99 Å, facing 1 O at 1.74 to 1.75 Å (O–H···O 161 to 170°)", "O1, O2, O3 and O4": "1 C at 1.24 Å", "O5": "1 H at 1.04 Å and 1 C at 1.29 Å", "O6": "2 H at 0.98 and 0.99 Å (105° apart)", "N1": "2 H at 1.02 Å (118° apart) and 1 C at 1.33 Å", "N2": "3 H (2 at 1.04 and 1 at 1.05 Å) and 1 C at 1.49 Å"}, "lowest_mixture_of_other_formulas": [{"formula": "(NH4)4(CO3)(HCO3)2·H2O", "space_group": "Fmm2", "share_of_atoms": 0.685, "formation_energy_eV_per_atom": -0.915, "structure_is_from": "the Materials Project"}, {"formula": "C", "share_of_atoms": 0.204}, {"formula": "H2O", "space_group": "R-3", "share_of_atoms": 0.111, "formation_energy_eV_per_atom": -1.067, "structure_is_from": "the Materials Project"}], "energy_above_that_mixture_meV_per_atom": 184}, "structure": {"cell": {"a": 6.136, "b": 6.199, "c": 12.677, "beta": 102.15}, "sites": [["C", "2a", 0.0255, 0, 0.1253], ["C", "2a", 0.0125, 0.3085, 0.4417], ["C", "2a", 0.1601, 0.2954, 0.5504], ["C", "2a", 0.1751, 0.6127, 0.8463], ["C", "2a", 0.2123, 0.326, 0.3933], ["C", "2a", 0.3508, 0.3055, 0.5004], ["C", "2a", 0.3867, 0.5417, 0.9233], ["H", "2a", -0.0025, 0.8904, 0.8019], ["H", "2a", 0.0717, 0.8206, 0.2628], ["H", "2a", 0.1266, 0.8935, 0.9335], ["H", "2a", 0.1852, 0.5818, 0.7628], ["H", "2a", 0.2598, 0.7684, 0.1799], ["H", "2a", 0.2749, 0.9334, 0.836], ["H", "2a", 0.3401, 0.8009, 0.5158], ["H", "2a", 0.3591, 0.165, 0.7319], ["H", "2a", 0.3729, 0.5688, 1.0068], ["H", "2a", 0.4145, 0.3703, 0.9125], ["H", "2a", 0.4557, 0.4878, 0.2551], ["H", "2a", 0.4692, 0.1293, 0.0922], ["O", "2a", 0.0842, 0.054, 0.0414], ["O", "2a", 0.132, 0.2811, 0.6443], ["O", "2a", 0.1917, 0.8044, 0.595], ["O", "2a", 0.2448, 0.3503, 0.3005], ["O", "2a", 0.438, 0.798, 0.4583], ["O", "2a", 0.4687, 0.0862, 0.7862], ["N", "2a", 0.1206, 0.8456, 0.192], ["N", "2a", 0.1424, 0.8488, 0.8565]], "relaxed_in": "r²SCAN+rVV10", "before_relaxation": {"source": "a measured one from the Crystallography Open Database", "space_group": "P2_1", "cell": {"a": 6.219, "b": 6.464, "c": 12.79, "beta": 101.8}, "sites": [["C", "2a", 0.021, 0, 0.1258], ["C", "2a", 0.0223, 0.3199, 0.4432], ["C", "2a", 0.1677, 0.3083, 0.5511], ["C", "2a", 0.1708, 0.6152, 0.8436], ["C", "2a", 0.2203, 0.3369, 0.3951], ["C", "2a", 0.3555, 0.3194, 0.5006], ["C", "2a", 0.3852, 0.5555, 0.9172], ["H", "2a", 0.0055, 0.8751, 0.8101], ["H", "2a", 0.0652, 0.8277, 0.2495], ["H", "2a", 0.1214, 0.8687, 0.9209], ["H", "2a", 0.178, 0.5829, 0.7695], ["H", "2a", 0.2185, 0.7796, 0.1773], ["H", "2a", 0.241, 0.9115, 0.8369], ["H", "2a", 0.3651, 0.8109, 0.5057], ["H", "2a", 0.369, 0.1315, 0.741], ["H", "2a", 0.3767, 0.5855, 0.9897], ["H", "2a", 0.4112, 0.4103, 0.91], ["H", "2a", 0.469, 0.5045, 0.243], ["H", "2a", 0.4965, 0.133, 0.1016], ["O", "2a", 0.0783, 0.0445, 0.0418], ["O", "2a", 0.1409, 0.2934, 0.6444], ["O", "2a", 0.1776, 0.8164, 0.5932], ["O", "2a", 0.2514, 0.357, 0.3023], ["O", "2a", 0.4349, 0.8109, 0.4578], ["O", "2a", 0.4627, 0.0824, 0.7897], ["N", "2a", 0.1123, 0.8517, 0.192], ["N", "2a", 0.1306, 0.8402, 0.8539]]}}, "measured": ["Measured at 294 K: a = 6.219 Å, b = 6.464 Å, c = 12.790 Å and β = 101.80° (Acta Crystallographica E, 2005; COD 2207587). The relaxed volume is 6.3% smaller. In the measured cell, the relaxed fractional coordinates put every atom but H within 0.13 Å of its measured place, and every H within 0.29 Å. A measured place of H is often rough, above all where it was found with X-rays, which hardly see H and put it too near the atom that it is bonded to."], "notes_on_the_results": {"notes": ["DFT reaches this structure both by itself and after a learned potential has taken the relaxation's first steps. No distortion of lower symmetry was looked for, except any that an order of spins or orbitals brings, so the crystal may be unstable against one.", "Its volume ends 6% smaller than in the measured structure from which it began. The calculation leaves out thermal and zero-point expansion.", "The strongest bonds, judged by their lengths, form separate C₃H₉ON₂, C₄HO₄ and H₂O groups, and the shortest contact between those is H–O at 1.49 Å. That joins two of one kind of part, and not parts of different kinds. Between atoms other than H it is O–O at 2.53 Å.", "No moments survive from a start with parallel spins.", "The band gap is direct, at the zone-boundary point k = (0.5, 0, 0). Here k is in the reciprocal axes of the conventional cell."]}, "run_times": {"relaxation_and_ground_state": ["The learned potential PET-MAD, first guess at the structure, which DFT may not use (54 atoms): 18 s on 4 vCPUs (Intel Xeon).", "r²SCAN+rVV10 single point, 2 runs (54 atoms, 24 k-points, spin-polarised): 17 to 20 s each on 16 vCPUs (AMD EPYC).", "r²SCAN+rVV10 relaxation, 4 runs (54 atoms): from 18 s (18 k-points, 7 steps) to 49 s (24 k-points, 16 steps) on 16 vCPUs (AMD EPYC), summing to 2.0 min.", "r²SCAN+rVV10 single point with band energies, 2 runs (54 atoms, 24 k-points): 13 s (bands at 12 k-points) and 34 s (bands at 76 k-points) on 16 vCPUs (AMD EPYC).", "Together these used 55 vCPU-minutes."]}}